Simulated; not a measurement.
{"formula": "Rb3NaAg2As2", "space_group": "Pm", "property": "refractive index and optical absorption", "method": {"name": "r²SCAN+rVV10 by independent particles, moved to HSE06's gap, without excitons, local fields, phonons or spin–orbit coupling", "program": "dft", "known_error": "In our tests on 54 crystals with direct gaps over 1.2 eV, it missed the refractive index measured below the gap by 3% on average, while Abbe numbers were about a quarter too high, and absorption near the edge was often only half the measured."}, "notes": ["The onsets share the error of HSE06's gap. In our tests on 80 compounds of Cu or Ag, HSE06 missed the measured gap by 0.35 eV on average, and was usually too narrow.", "The remaining notes are on the crystal's structure and ground state.", "The gap in r²SCAN+rVV10 is typically 20 to 30% too narrow, by our tests."], "caution": "Some of these results are doubtful; see the notes after them.", "values": {"refractive_index_at_long_wavelengths": 2.64, "electronic_permittivity": 6.97, "refractive_index_at_589_nm": 3.52, "refractive_index_at_589_nm_by_polarisation": {"at 37° from c": 2.92, "at 49° from a": 3.57, "along b": 4.01}, "birefringence_at_long_wavelengths": 0.457, "birefringence_at_589_nm": 1.087, "abbe_number": null, "onset_of_direct_absorption_at_1_per_μm_eV": 1.81, "onset_above_band_gap_eV": 0.35, "onset_of_direct_absorption_at_10_per_μm_eV": 2.17, "direct_absorption_at_589_nm_per_μm": 6.2, "efficiency_of_an_ideal_solar_cell_0.5_μm_thick_by_direct_absorption_percent": 20.9}, "structure": {"cell": {"a": 6.417, "b": 5.921, "c": 6.529, "beta": 102.29}, "sites": [["Rb", "1a", 0, 0, 0], ["Rb", "1a", 0.3534, 0, 0.6665], ["Rb", "1b", 0.0827, 0.5, 0.3735], ["Na", "1b", 0.6931, 0.5, 0.6735], ["Ag", "2c", 0.5525, 0.2476, 0.201], ["As", "1a", 0.799, 0, 0.4656], ["As", "1b", 0.3319, 0.5, 0.9261]], "relaxed_in": "r²SCAN+rVV10", "starting_structure": "a calculated one from the Open Quantum Materials Database"}, "ground_state": {"method": "r²SCAN+rVV10", "program": "dft", "energy_above_hull_meV_per_atom": 32, "magnetic_order": "none"}, "notes_on_the_results": {"notes": ["Every transition is moved up by 0.32 eV, which makes the least direct gap 1.67 eV, as in HSE06. The band gap in HSE06 is 1.46 eV, and without phonons nothing is absorbed between the two.", "The transition across r²SCAN+rVV10's least direct gap, at Γ, is weak: its Kane energy 2|p|²/m is 0.10 eV, as a mean over polarisations. The first transition at that point whose mean Kane energy is 1 eV or more lies 0.10 eV higher.", "Some polarisation reaches 1 per μm at 1.77 eV, and at 2.08 eV all of them do, a spread of 0.31 eV. The first polarisation lies along b and the last at 17° from a, 90° apart.", "Up to 9 eV, the mean ε₂, smoothed by 0.1 eV, has a peak of 10 at 3.5 eV.", "Light of 589 nm lies above the direct gap, so the index there is the real part of a complex one, which we haven't tested and which can change fast with the wavelength. The mean index rises by 0.2485 from 656 to 486 nm, for an Abbe number of 10.2, which doesn't count, since the crystal absorbs at or near those wavelengths.", "Sunlight (AM1.5G) offers 30.3 mA/cm² above the band gap of 1.46 eV, of which a film 500 nm thick on a mirror, with no reflection at its front, absorbs 19.7 by direct transitions. With only the radiative loss of a perfect absorber with that gap, a film's efficiency would be 20.9%."]}, "run_times": {"this_property": ["HSE06 single point with band energies (8 atoms, 64 k-points, bands at 1 k-point): 31 s on 16 vCPUs (AMD EPYC).", "r²SCAN+rVV10 single point with independent-particle optics (8 atoms, 80 k-points, 95 bands, k·p interpolation between the k-points): 90 s on 4 vCPUs (Intel Xeon).", "r²SCAN+rVV10 single point with independent-particle optics (8 atoms, 80 k-points, 1 k-point for the optics, 14 empty bands): 23 s on 4 vCPUs (AMD EPYC).", "Together these used 16 vCPU-minutes."]}}